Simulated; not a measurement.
{"series": "Films of ReB2 (space group P6_3/mmc) with diffuse faces", "what_changes": "the face and the current's direction", "about": "These values are gathered from the members' own records, and the series may have further members that aren't given here. A pair of members is compared in the methods that have both. The methods disagree on it if two put it in opposite orders, each by more than any stated margin, and it's otherwise too close to tell if one is within that margin. Signs are counted likewise. A percentage is null where the mean size is within the margin. Agreement between methods doesn't show that they're right.", "quantities": [{"quantity": "the resistivity at 10 nm and 295 K, in µΩ cm", "methods_and_checks": ["Plane-wave PAW DFT, on perfect crystals, each at its functional's own 0 K lattice. Each film or square line is a flawless single crystal at 295 K, with the bulk's bands, and with walls that are assumed to scatter every electron diffusely. Grain boundaries, liners, surface states and confinement are left out, so the narrowest widths only show that model's limit. It's solved in the relaxation-time approximation, in which each state takes the transport time of the nearest patch of the Fermi surface in the bulk's full Boltzmann solution for scattering by phonons. A mean is over 192 evenly spread orientations, as for long grains in series. This model passed its lab check on elemental metals' films. With diffuse faces the main method differed from 16 measured rises in resistivity of thin single-crystal films, of 6 elemental metals and nearly all from one laboratory, by 39% on average (12 too low), where our limit for passing is 50%, and gave about half of the one magnet's. It differed from 12 less certain values by a factor of 1.5 on average. An earlier study of this model missed a stricter limit on more films. Lines are unchecked. No compound has a firm check. The indices count a conventional cell whose a, b and c are 2.90, 2.90 and 7.46 Å."], "members": [{"member": "(0001), with the current along [11-20]", "r²SCAN": 18.1, "PBEsol": 17.4, "RPBE": 18.9, "r²SCAN with spin–orbit coupling": 18.7}, {"member": "(0001), with the current at right angles to [11-20]", "r²SCAN": 18.1, "PBEsol": 17.4, "RPBE": 18.9, "r²SCAN with spin–orbit coupling": 18.7}, {"member": "(10-10), with the current along [-12-10]", "r²SCAN": 21.1, "PBEsol": 20.0, "RPBE": 21.7, "r²SCAN with spin–orbit coupling": 21.5}, {"member": "(10-10), with the current at right angles to [-12-10]", "r²SCAN": 3.98, "PBEsol": 3.85, "RPBE": 4.18, "r²SCAN with spin–orbit coupling": 4.05}, {"member": "(11-20), with the current along [1-100]", "r²SCAN": 19.7, "PBEsol": 18.8, "RPBE": 20.4, "r²SCAN with spin–orbit coupling": 20.1}, {"member": "(11-20), with the current at right angles to [1-100]", "r²SCAN": 4.01, "PBEsol": 3.88, "RPBE": 4.21, "r²SCAN with spin–orbit coupling": 4.07}, {"member": "(10-11), with the current along [-12-10]", "r²SCAN": 21.8, "PBEsol": 20.8, "RPBE": 22.5, "r²SCAN with spin–orbit coupling": 22.3}, {"member": "(10-11), with the current at right angles to [-12-10]", "r²SCAN": 7.35, "PBEsol": 6.9, "RPBE": 7.53, "r²SCAN with spin–orbit coupling": 7.22}], "agreement": {"margin": 0.2, "all methods": {"on_each_member's_sign": {"agree": 8, "disagree": 0}, "on_each_pair's_order": {"agree": 26, "disagree": 0, "too_close_to_tell": 2}}, "PBEsol against r²SCAN": {"on_each_member's_sign": {"agree": 8, "disagree": 0}, "on_each_pair's_order": {"agree": 26, "disagree": 0, "too_close_to_tell": 2}, "mean_difference": -0.639, "mean_absolute_difference_as_percent_of_the_mean_size": 4.5, "mean_absolute_difference_in_changes_between_members_as_percent_of_their_mean_size": 5.1}, "RPBE against r²SCAN": {"on_each_member's_sign": {"agree": 8, "disagree": 0}, "on_each_pair's_order": {"agree": 26, "disagree": 0, "too_close_to_tell": 2}, "mean_difference": 0.522, "mean_absolute_difference_as_percent_of_the_mean_size": 3.7, "mean_absolute_difference_in_changes_between_members_as_percent_of_their_mean_size": 3.6}, "r²SCAN with spin–orbit coupling against r²SCAN": {"on_each_member's_sign": {"agree": 8, "disagree": 0}, "on_each_pair's_order": {"agree": 26, "disagree": 0, "too_close_to_tell": 2}, "mean_difference": 0.312, "mean_absolute_difference_as_percent_of_the_mean_size": 2.4, "mean_absolute_difference_in_changes_between_members_as_percent_of_their_mean_size": 3.7}}}]}